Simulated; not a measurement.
{"property": "hyperfine couplings of a paramagnetic defect, as ESR and ENDOR would see them", "host": "β-Si₃N₄", "formula": "Si3N4", "defect": "Mn on a site of Si", "symbol": "Mn_Si", "charge": -1, "spin_S": "2", "method": "Every coupling is calculated by DFT, and not measured, in the plane-wave PAW program VASP 6.6.1 (a patched build), with the tensors as in Szász, Hornos, Marsman and Gali (Phys. Rev. B 88, 075202). Each is under its method's name: the screened hybrid HSE06; DD-PBE0, an unscreened hybrid with a share of 1/ε∞ = 0.248 of exact exchange (with ε∞ from r²SCAN in our DFT code); the meta-GGA r²SCAN; or the GGA PBEsol. With less exact exchange a trapped carrier tends to spread further. The cell has 168 sites, on r²SCAN's lattice from our DFT code, with the Γ point alone, a cutoff of 400 eV and the PAW files Mn_pv, N and Si_GW. The starting structure and the spin came from an earlier search over sites, shapes and spins, in r²SCAN and HSE06 in our DFT code. HSE06 relaxed it at that spin, aiming at forces under 0.05 eV/Å. Each method was then made self-consistent at that one structure and spin, from HSE06's orbitals. The contact term includes VASP's perturbative term for the core's polarisation at Mn and N, which VASP finds with a GGA's potential in every method. It leaves out the frozen core's polarisation at Si. No zero-field splitting is given, since this method can't give one for spins on heavier atoms or on separate anions. The calculation is scalar-relativistic, with no spin–orbit coupling, and so has no g shift and no orbital term. It has no vibrations either. Nuclear spins, moments and abundances are from EasySpin's table, after Stone (IAEA INDC(NDS)-0658 and 0650).", "lab_check": "For transition-metal guests' own nuclei, the method missed its check against 28 measured couplings: HSE06's median error in a coupling's size was 39%, with 8 within 30%. DD-PBE0's was 39%, r²SCAN's 51% and PBEsol's 48%. Even the 16 d³ and d⁵ ions of V to Fe, which have little orbital moment, were all too small in size in HSE06, by 30 to 57%. The 5 d⁷ and d⁸ ions of Co, Ni and Cu, whose orbital term is left out, were all too large, by 15 to 216%. For nuclei other than transition-metal guests' own, the method passed its check against 73 measured couplings of 45 centres: HSE06's median error in a coupling's size was 7%, with 65 within 30%. DD-PBE0's was 7%, r²SCAN's 10% and PBEsol's 19%. HSE06's median error in 16 measured quadrupole couplings' sizes was 8%, and 58 of 71 centres had the point group of their source's model. Signs weren't checked, and many of the measured values were read from abstracts or from others' tables. Another 8 measured centres have no finished calculation.", "known_error": "In tests in HSE06 on a few centres, the largest coupling of the atom with the most spin changed by up to 7% in a cell twice as large (5 centres, in SiC, AlN, Si₃N₄ and HfO₂), by up to 3% with a higher cutoff and finer grids (9 centres), and by under 1% when relaxed further (10). In the first two of those tests, weaker couplings changed by up to 11% and 6%. All of those were at the Γ point. For five more centres in smaller cells of InGaZnO₄, In₂O₃ and ZnO, three of them at a mean-value point, the higher cutoff and finer grids changed none by over 4%. In narrower gaps the spin reaches further, and the errors are larger: for Se⁺ in Si, in PBEsol, 512 sites on a mesh changed the nearest Si's coupling by about 20%, and a weaker one by over a factor of two. Each PAW file was tested on a few small radicals or free ions, against all-electron X2C in PySCF in the same functional, with the coupling's operator by our own code. Each isotope below has VASP's error in a for the worst test with s-like spin, and for the worst with pure p or d spin, whose a comes from polarisation alone, where there was such a test. Those errors are percentages of the all-electron HSE06 value, and a positive one lies on the side away from zero. With p or d spin, much of r²SCAN's and PBEsol's difference from HSE06 in a is this error in the core's treatment, so b and the atoms' spins compare the functionals more fairly. The field gradients weren't tested in that way. Quadrupole couplings of B, Zn, Ga, Ge and In may be somewhat off. Searching 47 defects again, with three times the random moves, found a state that was over 0.1 eV lower at 5 of their 154 stable charges (3%), all in oxides.", "definitions": "Couplings are for H = S·A·I, with the state's whole spin S, and include the sign of the isotope's magnetic moment. The isotropic part a is the contact term. The axial part b is half of the dipolar principal value of largest size, so an axial tensor has a + 2b along its axis and a − b across it. At g = 2, 28.0 MHz splits a line by 1 mT. Vzz is the electric field gradient's principal value of largest size, and η is |Vxx − Vyy|/|Vzz|. In the methods other than HSE06, b and Vzz are from the principal values whose axes lie nearest to HSE06's. An atom's spin is the net spin, in electrons, of all the space that is nearer to it than to any other atom, so a vacancy's is shared among its neighbours. The parts by angular momentum are those within its PAW sphere, which misses much of a diffuse orbital and can take in some of a neighbour's. Places are in Å from the defect's middle. They and the axes are in the Cartesian frame of the primitive cell below. A small v is a vacancy.", "notes": ["Spin lies in the d shell of Mn. Except in high-spin d⁵ and octahedral d³, the missing orbital term can change its couplings by up to a factor of three, or even their sign."], "structure_in_HSE06": {"in_words": "One Mn lies on a 4-fold site of Si, with 4 N at 1.85 to 1.93 Å.", "atoms_as_element_x_y_z_spin": ["Mn 0.00 0.00 0.00 3.66", "N -0.27 -1.83 0.00 -0.02", "N -1.75 0.72 0.00 0.05", "N 0.89 0.53 1.63 0.08", "N 0.89 0.53 -1.63 0.08"]}, "spin_on_all_atoms_by_element": {"HSE06": {"Mn": 3.66, "N": 0.24, "Si": 0.11}, "DD-PBE0": {"Mn": 3.65, "N": 0.24, "Si": 0.11}, "r²SCAN": {"Mn": 3.56, "N": 0.32, "Si": 0.13}, "PBEsol": {"Mn": 3.39, "N": 0.44, "Si": 0.16}}, "isotopes": {"⁵⁵Mn": {"I": "5/2", "γ/2π_MHz/T": 10.529, "Q_barn": 0.33, "natural_abundance_percent": 100.0, "tests_on_radicals": {"with pure d spin": {"all_electron_a_in_HSE06_MHz": -291, "VASP's_error_percent": {"HSE06": -9, "r²SCAN": 13, "PBEsol": 0}}}}, "²⁹Si": {"I": "1/2", "γ/2π_MHz/T": -8.465, "natural_abundance_percent": 4.6832, "tests_on_radicals": {"with s-like spin": {"all_electron_a_in_HSE06_MHz": -416, "VASP's_error_percent": {"HSE06": 1, "r²SCAN": -5, "PBEsol": 2}}, "with pure p spin": {"all_electron_a_in_HSE06_MHz": -145, "VASP's_error_percent": {"HSE06": 3, "r²SCAN": -15, "PBEsol": 8}}, "VASP's_error_in_b_in_HSE06_percent": -1}}, "¹⁴N": {"I": "1", "γ/2π_MHz/T": 3.078, "Q_barn": 0.02044, "natural_abundance_percent": 99.632, "tests_on_radicals": {"with s-like spin": {"all_electron_a_in_HSE06_MHz": 127, "VASP's_error_percent": {"HSE06": 2, "r²SCAN": 13, "PBEsol": 5}}, "with pure p spin": {"all_electron_a_in_HSE06_MHz": 26.2, "VASP's_error_percent": {"HSE06": 6, "r²SCAN": 67, "PBEsol": 22}}, "VASP's_error_in_b_in_HSE06_percent": 3}}}, "about_the_shells": "No symmetry was imposed on the runs. The approximate point group has those of the crystal's operations that keep the nearby atoms within 0.07 Å (0.2 Å in a flexible network, if its bonds match), and the main spins and their couplings within 15%, in HSE06 or on a mesh if one was run. Spins and tensors are averaged over it, since the supercell and its k-point often have less symmetry than the defect. Where they split like nuclei by more than that, the group found is too low. A shell is the nuclei of one element that lie about as far from the defect's middle and whose principal values match within about 5% of the largest, by symmetry or by chance. Its values are their mean, and its place, neighbours and axis are those of one of them. Only the defect's own atoms, those with the most spin and the most strongly coupled are given, and none that lies nearly as close to the defect's image in the next cell. The values are for one frozen structure, whose spin can be gathered on fewer atoms than ESR finds. A real centre that hops or tunnels between like distortions shows their average, and one on another of the host's sites may differ.", "approximate_point_group": "Cs", "shells": [{"nucleus": "⁵⁵Mn", "count": 1, "role": "the defect's own and the one with the most spin in HSE06", "place_Å": "0.00 0.00 0.00", "neighbours": "4 N at 1.85 to 1.93 Å", "spin_on_each_atom": {"HSE06": 3.656, "DD-PBE0": 3.65, "r²SCAN": 3.556, "PBEsol": 3.394}, "spin_in_its_sphere_in_HSE06": {"s": 0.02, "p": 0.062, "d": 3.507}, "isotropic_a_MHz": {"HSE06": -106, "DD-PBE0": -107, "r²SCAN": -80.0, "PBEsol": -89.0}, "core's_part_of_a_in_HSE06_MHz": -224, "axial_b_MHz": {"HSE06": -29.7, "DD-PBE0": -29.8, "r²SCAN": -28.8, "PBEsol": -26.8}, "principal_values_in_HSE06_MHz": [-165, -98.3, -54.0], "axis_of_b_in_HSE06": "0.07 1.00 0.00", "quadrupole_coupling_eQVzz/h_MHz": {"HSE06": 89.9, "DD-PBE0": 90.0, "r²SCAN": 84.8, "PBEsol": 72.3}, "η_in_HSE06": 0.97}, {"nucleus": "²⁹Si", "count": 1, "place_Å": "-1.86 -2.40 0.00", "from_the_nearest_atom_with_the_most_spin_Å": 3.04, "neighbours": "4 N at 1.69 to 1.74 Å", "spin_on_each_atom": {"HSE06": 0.012, "DD-PBE0": 0.013, "r²SCAN": 0.014, "PBEsol": 0.017}, "spin_in_its_sphere_in_HSE06": {"s": 0.003, "p": 0.005, "d": 0.003}, "isotropic_a_MHz": {"HSE06": -5.58, "DD-PBE0": -5.58, "r²SCAN": -6.37, "PBEsol": -6.67}, "axial_b_MHz": {"HSE06": -0.67, "DD-PBE0": -0.67, "r²SCAN": -0.65, "PBEsol": -0.62}, "principal_values_in_HSE06_MHz": [-6.91, -5.07, -4.75], "axis_of_b_in_HSE06": "0.74 0.67 0.00"}, {"nucleus": "¹⁴N", "count": 1, "place_Å": "-0.27 -1.83 0.00", "from_the_nearest_atom_with_the_most_spin_Å": 1.85, "neighbours": "2 Si at 1.69 to 1.70 Å and 1 Mn at 1.85 Å", "spin_on_each_atom": {"HSE06": -0.016, "DD-PBE0": -0.015, "r²SCAN": 0.004, "PBEsol": 0.041}, "spin_in_its_sphere_in_HSE06": {"s": -0.007, "p": -0.036}, "isotropic_a_MHz": {"HSE06": -4.53, "DD-PBE0": -4.5, "r²SCAN": -3.23, "PBEsol": -3.12}, "core's_part_of_a_in_HSE06_MHz": 0.49, "axial_b_MHz": {"HSE06": -1.08, "DD-PBE0": -1.06, "r²SCAN": -1.0, "PBEsol": -0.81}, "principal_values_in_HSE06_MHz": [-6.68, -4.23, -2.68], "axis_of_b_in_HSE06": "0.04 1.00 0.00", "quadrupole_coupling_eQVzz/h_MHz": {"HSE06": -2.34, "DD-PBE0": -2.34, "r²SCAN": -2.27, "PBEsol": -2.03}, "η_in_HSE06": 0.26}, {"nucleus": "²⁹Si", "count": 2, "place_Å": "-2.48 1.16 1.46", "from_the_nearest_atom_with_the_most_spin_Å": 3.1, "neighbours": "4 N at 1.69 to 1.75 Å", "spin_on_each_atom": {"HSE06": 0.011, "DD-PBE0": 0.011, "r²SCAN": 0.013, "PBEsol": 0.016}, "spin_in_its_sphere_in_HSE06": {"s": 0.002, "p": 0.004, "d": 0.003}, "isotropic_a_MHz": {"HSE06": -5.14, "DD-PBE0": -5.16, "r²SCAN": -6.22, "PBEsol": -6.93}, "axial_b_MHz": {"HSE06": -0.65, "DD-PBE0": -0.65, "r²SCAN": -0.65, "PBEsol": -0.65}, "principal_values_in_HSE06_MHz": [-6.44, -4.67, -4.31], "axis_of_b_in_HSE06": "0.71 -0.40 -0.58"}, {"nucleus": "²⁹Si", "count": 1, "place_Å": "1.14 -2.77 0.00", "from_the_nearest_atom_with_the_most_spin_Å": 2.99, "neighbours": "4 N at 1.70 to 1.74 Å", "spin_on_each_atom": {"HSE06": 0.006, "DD-PBE0": 0.006, "r²SCAN": 0.008, "PBEsol": 0.011}, "spin_in_its_sphere_in_HSE06": {"s": 0.002, "p": 0.003, "d": 0.001}, "isotropic_a_MHz": {"HSE06": -4.69, "DD-PBE0": -4.7, "r²SCAN": -5.84, "PBEsol": -6.32}, "axial_b_MHz": {"HSE06": -0.79, "DD-PBE0": -0.79, "r²SCAN": -0.78, "PBEsol": -0.77}, "principal_values_in_HSE06_MHz": [-6.27, -4.11, -3.69], "axis_of_b_in_HSE06": "-0.44 0.90 0.00"}, {"nucleus": "²⁹Si", "count": 4, "place_Å": "2.22 1.54 1.48", "from_the_nearest_atom_with_the_most_spin_Å": 3.08, "neighbours": "4 N at 1.67 to 1.75 Å", "spin_on_each_atom": {"HSE06": 0.014, "DD-PBE0": 0.014, "r²SCAN": 0.016, "PBEsol": 0.021}, "spin_in_its_sphere_in_HSE06": {"s": 0.002, "p": 0.004, "d": 0.004}, "isotropic_a_MHz": {"HSE06": -4.34, "DD-PBE0": -4.36, "r²SCAN": -5.26, "PBEsol": -6.19}, "axial_b_MHz": {"HSE06": -0.56, "DD-PBE0": -0.56, "r²SCAN": -0.55, "PBEsol": -0.55}, "principal_values_in_HSE06_MHz": [-5.47, -4.05, -3.5], "axis_of_b_in_HSE06": "0.78 0.57 0.26"}, {"nucleus": "¹⁴N", "count": 2, "place_Å": "0.89 0.53 1.63", "from_the_nearest_atom_with_the_most_spin_Å": 1.93, "neighbours": "2 Si at 1.67 Å and 1 Mn at 1.93 Å", "spin_on_each_atom": {"HSE06": 0.076, "DD-PBE0": 0.077, "r²SCAN": 0.089, "PBEsol": 0.107}, "spin_in_its_sphere_in_HSE06": {"s": 0.003, "p": 0.025}, "isotropic_a_MHz": {"HSE06": 2.24, "DD-PBE0": 2.26, "r²SCAN": 3.02, "PBEsol": 1.87}, "core's_part_of_a_in_HSE06_MHz": -0.53, "axial_b_MHz": {"HSE06": 0.78, "DD-PBE0": 0.78, "r²SCAN": 0.83, "PBEsol": 0.78}, "principal_values_in_HSE06_MHz": [3.81, 1.82, 1.1], "axis_of_b_in_HSE06": "0.55 0.12 0.82", "quadrupole_coupling_eQVzz/h_MHz": {"HSE06": 1.08, "DD-PBE0": 1.08, "r²SCAN": 0.98, "PBEsol": 0.83}, "η_in_HSE06": 0.53}, {"nucleus": "¹⁴N", "count": 1, "place_Å": "-1.75 0.72 0.00", "from_the_nearest_atom_with_the_most_spin_Å": 1.89, "neighbours": "2 Si at 1.69 Å and 1 Mn at 1.89 Å", "spin_on_each_atom": {"HSE06": 0.05, "DD-PBE0": 0.051, "r²SCAN": 0.068, "PBEsol": 0.091}, "spin_in_its_sphere_in_HSE06": {"s": -0.001, "p": 0.008}, "isotropic_a_MHz": {"HSE06": -0.73, "DD-PBE0": -0.71, "r²SCAN": 0.51, "PBEsol": -0.61}, "core's_part_of_a_in_HSE06_MHz": -0.28, "axial_b_MHz": {"HSE06": 0.97, "DD-PBE0": 0.97, "r²SCAN": 1.02, "PBEsol": 1.02}, "principal_values_in_HSE06_MHz": [-2.28, 1.21, -1.13], "axis_of_b_in_HSE06": "0.95 0.31 0.00", "quadrupole_coupling_eQVzz/h_MHz": {"HSE06": -1.8, "DD-PBE0": -1.81, "r²SCAN": -1.69, "PBEsol": -1.58}, "η_in_HSE06": 0.26}], "agreement_between_methods": {"about": "Each is against HSE06. The overlap is 1 − Σ|s − s′|/Σ(|s| + |s′|) over all atoms, and is 1 where their spins are the same. The counts and the mean are over the shells above that have a principal value of 5 MHz or more in HSE06, and the mean is of the changes' sizes, in the principal value whose axis lies nearest to that of HSE06's largest. DD-PBE0 has nearly HSE06's share of exact exchange in this host, so their agreement is little test.", "DD-PBE0": {"overlap_of_the_atoms'_spins": 1.0, "shells_with_the_same_sign_of_a": "6 of 6", "same_strongest_shell": true, "mean_change_in_the_largest_principal_value_percent": 1}, "r²SCAN": {"overlap_of_the_atoms'_spins": 0.97, "shells_with_the_same_sign_of_a": "6 of 6", "same_strongest_shell": true, "mean_change_in_the_largest_principal_value_percent": 17}, "PBEsol": {"overlap_of_the_atoms'_spins": 0.93, "shells_with_the_same_sign_of_a": "6 of 6", "same_strongest_shell": true, "mean_change_in_the_largest_principal_value_percent": 24}}, "host_crystal": {"space_group": "P6_3/m", "primitive_cell_Å": ["0.0000 0.0000 -2.9061", "3.8027 -6.5865 0.0000", "-7.6055 0.0000 0.0000"], "supercell_matrix": [[0, 2, 1], [0, 1, -1], [-4, -1, 0]], "nearest_image_Å": 13.2}, "run_times": ["a rough start in PBEsol or PBEsol+U, an HSE06 relaxation, and the couplings in HSE06 and then in the three other methods, in VASP (168 atoms): 4,240 s on 16 vCPUs (AMD EPYC)."]}